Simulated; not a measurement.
{"formula": "V3Si2", "space_group": "P4/mbm", "property": "phonon-limited electrical resistivity", "method": {"name": "An attempt at harmonic phonons and their coupling to the electrons by linear response in r²SCAN, without spin–orbit coupling, and then at the Boltzmann equation, whose result our own script scales to the converged plasma energy", "program": "dft", "known_error": "In our tests it gave 0.35 to 1.6 times the measured resistivities of 37 compounds, and typically 0.85 times."}, "notes": ["Spin fluctuations are left out, and if they are strong here they would add to the resistivity.", "The remaining notes are on the crystal's structure and ground state.", "r²SCAN can give a metal moments that are too large, or that the real one lacks, and can choose the wrong order."], "caution": "Some of these results are doubtful; see the notes after them.", "structure": {"cell": {"a": 6.346, "c": 3.239}, "sites": [["V", "2a", 0, 0, 0], ["V", "4h", 0.17, 0.67, 0.5], ["Si", "4g", 0.3695, 0.8695, 0]], "relaxed_in": "r²SCAN", "starting_structure": "a calculated one from the Open Quantum Materials Database"}, "values": {"resistivity_300K_microohm_cm": null}, "ground_state": {"method": "r²SCAN", "program": "dft", "energy_above_hull_meV_per_atom": 66, "magnetic_order": "ferromagnetic"}, "notes_on_the_results": {"notes": ["No value is given. The ground state has moments, which a run in PBEsol didn't keep, and this calculation is of the crystal without them.", "The run's numbers follow all the same. They may be far off.", "The DFT code relaxed the crystal again in r²SCAN, where its volume is 0.6% smaller. Linear response gave its harmonic phonons and their coupling to the electrons, on a mesh that stands for a supercell 11 Å wide. The electrons' smearing of 0.4 eV, with which the phonons were calculated, can hide a weak charge-density wave. For the sums over the Fermi surface, the phonons and their coupling were interpolated onto a much denser mesh.", "By the Boltzmann equation, phonons give a perfect crystal 64.4 μΩ cm at 300 K, as the inverse of its mean conductivity. It is 55.3 in the plane of a and b, and 96.3 along c.", "Carriers, in r²SCAN: a plasma energy of 3.49 eV, 0.80 states per eV per atom at the Fermi level, and a root mean square speed of 0.28 × 10⁶ m/s. The plasma energy is a root mean square over directions. It is 3.72 in the plane of a and b, and 2.99 along c. The density of states is averaged over much less than 0.1 eV, and a mean over that range differs from it.", "Scattering: λ = 0.76, and λ_tr = 0.69 with each collision counted by how much it turns the current. Half of λ_tr comes from phonons under 19.7 meV. The lifetime, by Drude's formula, is 6.22 fs.", "In μΩ cm, the resistivity is 1207 λ_tr over the square of the plasma energy in eV, times 0.92 for how fully 300 K excites the phonons, and times 1.02 for the rest: the current favours the states that scatter least, and the bands change within kT of the Fermi level. With only the temperature and the phonons' excitation changed, as in Ziman's formula, it rises by 0.383% per K at 300 K, and falls to 8.19 μΩ cm at 77 K, where that formula errs high. Half of the resistivity at 77 K comes from phonons under 16.7 meV.", "The mean free path, weighted by the current, is 2.13 nm. That is so short that a real crystal's resistivity would begin to saturate, below this value. A square wire 8 nm wide along a, the best of three directions at right angles, would have 67.5 μΩ cm, if its walls scatter every electron diffusely. Wires in other directions may differ: in our two tests on cubic metals, they gave up to 7% more in NiAl, and about twice as much in ReO₃.", "By Drude's formula, the resistivity is scaled from the plasma energy on the Fermi surface's mesh to the converged one. The mean free path isn't scaled, and its change with the mesh isn't given. With an eighth of the points on the mesh for the Fermi surface, the resistivity comes out within 1%, and the wire's differs by under 1%. The full mesh's density of states is within 3% of the converged one. The phonons' own mesh wasn't refined. At q = (0.5, 0, 0) and q = (0.5, 0, 0.5) in the reciprocal axes of the cell that is given, where a distortion would double the primitive cell, the phonons are merely interpolated, so an instability there could be missed."]}, "run_times": {"this_property": ["r²SCAN single point, 2 runs (10 atoms): 8 s (72 k-points) and 23 s (640 k-points) on 4 vCPUs (Intel Xeon).", "r²SCAN relaxation (10 atoms, 300 k-points, 6 steps): 23 s on 4 vCPUs (Intel Xeon).", "r²SCAN DFPT electron–phonon coupling with its ground state, Boltzmann resistivity and Eliashberg equations (10 atoms, 216 k-points, 8-point q-mesh, 4,096-point fine k- and q-mesh): 37 min on 60 vCPUs (Intel Xeon).", "Together these used 37 vCPU-hours."]}}